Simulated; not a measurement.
{"formula": "Ba2CaCu2MoO8", "space_group": "P4/mmm", "property": "orbital make-up of the electronic states", "method": {"name": "r²SCAN+U (U = 3 eV on Cu and 2.7 eV on Mo), with Löwdin's projections of the states", "program": "our DFT code", "known_error": "In our tests on eleven compounds of Cr to Ni, VASP's U, which acts on other orbitals than our DFT code's, gave the d states 1 to 9 points more of the valence edge, in one made the lowest empty state another band's, and moved the d states' centre up by up to 0.4 eV and the anion's p down by up to 0.6 in the five where those were compared, while another choice of orbitals often changes a share by 10 to 60% of itself."}, "notes": ["Our DFT code projects the states on free atoms' orbitals, made orthogonal by Löwdin's method, and our own script averages over energy, so counts and shares are approximate.", "A shell's centre is the mean energy of the middle 80% of its filled states, over all its element's atoms, and its marks are the means around their 10% and 90% points. Its count includes its share of the bonds, so a formally empty shell has one too.", "What a shell has below the lowest energy that is counted, as in the 2s bands of N, O and F, is left out, so its count can be short.", "Energies are from the Fermi level, and states are counted down to −12 eV, or −17 for Ba 5p. A shell may have gaps between its marks, so its centre is a mean and needn't be a level. Weight in a distant band can pull a mark far out, and the centre too.", "The U lowers the filled states of the shell that it acts on and raises the empty ones, so these figures depend on its size.", "Densities of states are of both spins, and are converged to about 5%, except beside narrow peaks and in dips. Those at the Fermi level are averaged over about 0.1 eV, so beside a steep edge they take in its tail.", "The rest of the states lies in shells that aren't named, such as most elements' outer s, or in no orbital, as between the atoms. Most metals' empty p shells aren't projected on, so their neighbours' counts and shares take in part of that weight.", "The empty d shells of Ba and Ca are projected on for the shares, and not for the counts.", "The d shells of Ba and Ca are wide enough to take in part of the neighbours' states, so their weight at the Fermi level can be too high.", "These states are calculated without spin–orbit coupling, which would split Ba 5p.", "The remaining notes are on the crystal's structure and ground state.", "r²SCAN+U can choose the wrong magnetic order, or give one to a crystal that really has none."], "caution": "The crystal's structure or ground state is in some doubt; see the notes after the results.", "structure": {"cell": {"a": 3.892, "c": 12.158}, "sites": [["Ba", "2g", 0, 0, 0.287], ["Ca", "1a", 0, 0, 0], ["Cu", "2h", 0.5, 0.5, 0.1248], ["Mo", "1d", 0.5, 0.5, 0.5], ["O", "2e", 0, 0.5, 0.5], ["O", "2h", 0.5, 0.5, 0.3467], ["O", "4i", 0, 0.5, 0.1273]], "relaxed_in": "r²SCAN+U (U = 3 eV on Cu and 2.7 eV on Mo)", "starting_structure": "a calculated one from the Materials Project"}, "values": {"filled_shells": {"Ba 5p": {"electrons_per_atom": 5.9, "centre_eV": -11.39, "lower_mark_eV": -11.7, "upper_mark_eV": -10.2}, "Cu 3d": {"electrons_per_atom": 9.2, "centre_eV": -3.72, "lower_mark_eV": -5.2, "upper_mark_eV": -1.4}, "Mo 4d": {"electrons_per_atom": 3.4, "centre_eV": -5.58, "lower_mark_eV": -7.5, "upper_mark_eV": -3.0}, "O 2p": {"electrons_per_atom": 5.1, "centre_eV": -3.0, "lower_mark_eV": -5.9, "upper_mark_eV": -0.9}}, "states_at_the_fermi_level_per_eV_per_atom": 0.11, "mean_states_per_eV_per_atom_in_ranges_from_the_fermi_level": {"−1.5 to 0 eV": 0.59, "−0.3 to 0 eV": 0.16, "0 to 0.3 eV": 0.076, "0 to 1.5 eV": 0.11}, "shares_at_the_fermi_level_percent": {"O 2p": 65, "Cu 3d": 17, "Mo 4d": 14, "the rest": 4}, "states_at_the_fermi_level_per_eV_per_atom_of_its_element": {"Ba 5d": 0.003, "Ca 3d": 0.004, "Cu 3d": 0.13, "Mo 4d": 0.2, "O 2p": 0.12}}, "ground_state": {"method": "r²SCAN+U", "program": "our DFT code", "energy_above_hull_meV_per_atom": 90, "magnetic_order": "ferrimagnetic", "kind_of_order_is_decided_in_this_method": false}, "notes_on_the_results": {"notes": ["Within 1.5 eV of the Fermi level the density of states, per eV and atom and averaged over about 0.1 eV, is highest (1.06) at −1.15 eV. It stays above half of that from −2.12 to −0.58 eV, which reaches beyond those 1.5 eV. Within 1.5 eV of the Fermi level it is lowest (0.027) at +0.40 eV.", "The remaining notes are on the crystal's structure and ground state.", "The electrons with a U may settle in several states, and this is the lowest that a search found in this cell.", "The crystal comes out as a metal with its U, which suits insulators: a U favours moments, and an order of charges or orbitals that would open a gap can be missed."]}, "run_times": {"this_property": ["Our DFT code, r²SCAN+U single point with density of states, 2 runs (28 atoms, 7×7×7 k-mesh, 12×12×12 k-mesh for the density of states, spin-polarised): 4.4 to 4.8 min each on 16 vCPUs (AMD EPYC).", "Of these, the runs added for the analysis of the shells (methods run: r²SCAN+U) used 77 vCPU-minutes.", "Of these, the runs added for the analysis of the Fermi level (methods run: r²SCAN+U) used 71 vCPU-minutes.", "A calculation may also rest on runs that weren't added for it."]}}